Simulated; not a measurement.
{"material": "amorphous Pr₂Si₂O₇ on GaN", "family": "amorphous insulators on GaN and silicon carbide", "design": {"channel": "GaN", "host": "Si", "guest": "Pr", "share": 0.5, "nitrogen": 0}, "what": "one periodic stack of amorphous Pr₂Si₂O₇ and GaN(0001), with two interfaces", "formula": "Ga120Pr20H18N120O79Si20", "method": "Quenched from the melt with the learned potential PET-MAD, and partly relaxed in r²SCAN (our DFT code) with the channel's inner planes held. The barriers use this stack's line-up, HSE06 edges for the channel, and dielectric-dependent PBE0 edges for the vibrating glass. The channel is two mirrored halves, whose backs are capped with hydrogen and face each other across a gap.", "check_against_measurements": {"summary": "Barriers for holes were compared with 18 photoemission values from three groups, mostly of simple oxides on GaN. A change of insulator within one group's values was 0.63 eV off, against 1.03 eV for predicting no change, but among the metal oxides alone it was hardly better than predicting no change. Barriers for electrons failed the same check (1.6 eV off, no better than no change), and oxynitrides, the interface's own dipole and the other properties are unchecked.", "properties": {"barrier for holes": {"bar": "missed, with an error in a change of 0.63 eV, where 0.5 was allowed and predicting no change gives 1.03", "least_change_taken_as_resolved": "0.65 eV"}}, "failed": {"barrier for electrons": "an error in a change of 1.63 eV, against a bar of 0.50 and 1.60 for predicting no change"}}, "known_limit": "Against 12 measured cases on GaN and SiC, ten of this method's conduction edges were within about 0.8 eV, as often high as low. MgO's was about 3 eV too low, and that of an oxide of Al and Ti 1.5 eV too high. So a change in the barrier for electrons between insulators was no better than predicting none. Where our DFT code holds a lanthanide's 4f shell in the core, it uses pslibrary's PAW files with an added f projector. That projector was set by agreement with VASP, so a repeat in VASP isn't wholly independent.", "caveats": ["The learned potential treated Pr as La. DFT has Pr with its 4f shell in the core, so the edges leave out any 4f levels.", "By our own rule, a cell is partly crystallised if its cations' strongest Bragg peak is over half a perfect crystal's. Glassy ones have 0.15 to 0.4 of it, and some lie between.", "The hybrid's gaps of these glasses can miss those of real films by about 2 eV either way. Silica's is 9.9 eV against a measured 8.9 (Afanas'ev and Stesmans, 2000), and MgO's barriers on GaN are 2.3 eV for holes and 0.1 for electrons, against a measured 1.2 and 2.8 (Supardan and colleagues, 2019)."], "against_photoemission": "This very pair wasn't compared. In the check's SiO₂ on GaN, the barrier for holes is within 0.1 eV of the median of 2 series of measurements (whose values span 1.2 eV). This design may miss by another amount.", "quench_ps": 13.8, "partly_crystallised": false, "strongest_bragg_peak_of_the_cations": 0.263, "barriers_ev": {"electrons": 2.248, "holes": 1.361}, "r2scan_gap_at_one_k_point_ev": 2.422, "largest_force_left_ev_angstrom": 0.378, "structure_from_learned_potential": {"lattice_angstrom": [[9.567, 5.524, 0.0], [-9.567, 5.524, 0.0], [0.0, 0.0, 47.589]], "sites_fractional": [["Ga", 0.003, 0.5009, 0.5895], ["Ga", 0.1655, 0.8333, 0.5886], ["Ga", 0.9979, 0.9985, 0.587], ["Ga", 0.1671, 0.3313, 0.5879], ["Ga", 0.3306, 0.6673, 0.588], ["Ga", 0.3326, 0.165, 0.5894], ["Ga", 0.5034, 0.5064, 0.5924], ["Ga", 0.6668, 0.8369, 0.5917], ["Ga", 0.4983, 0.0008, 0.5914], ["Ga", 0.6673, 0.3322, 0.5833], ["Ga", 0.831, 0.6659, 0.5901], ["Ga", 0.8348, 0.1669, 0.5913], ["N", 0.1647, 0.666, 0.5745], ["N", 0.3331, 0.0006, 0.5761], ["N", 0.1673, 0.1652, 0.5746], ["N", 0.3361, 0.5004, 0.5771], ["N", 0.4999, 0.8343, 0.5766], ["N", 0.5006, 0.3365, 0.5776], ["N", 0.6659, 0.6694, 0.5768], ["N", 0.8314, 0.0002, 0.5761], ["N", 0.6667, 0.1655, 0.5762], ["N", 0.835, 0.4999, 0.5764], ["N", 0.9966, 0.8301, 0.576], ["N", 0.0014, 0.3348, 0.5761], ["Ga", 0.1665, 0.6665, 0.5343], ["Ga", 0.3336, 0.9999, 0.5352], ["Ga", 0.1666, 0.1663, 0.5343], ["Ga", 0.3342, 0.5003, 0.5353], ["Ga", 0.5007, 0.8338, 0.5355], ["Ga", 0.4984, 0.3341, 0.5349], ["Ga", 0.6663, 0.6676, 0.5357], ["Ga", 0.8323, 0.9996, 0.5352], ["Ga", 0.6667, 0.1644, 0.5347], ["Ga", 0.8354, 0.5017, 0.5344], ["Ga", 0.9997, 0.8327, 0.5349], ["Ga", 0.9998, 0.3333, 0.5351], ["N", 0.0, 0.5, 0.5216], ["N", 0.1667, 0.8333, 0.5216], ["N", 0.0, 0.0, 0.5216], ["N", 0.1667, 0.3333, 0.5216], ["N", 0.3333, 0.6667, 0.5216], ["N", 0.3333, 0.1667, 0.5216], ["N", 0.5, 0.5, 0.5216], ["N", 0.6667, 0.8333, 0.5216], ["N", 0.5, 0.0, 0.5216], ["N", 0.6667, 0.3333, 0.5216], ["N", 0.8333, 0.6667, 0.5216], ["N", 0.8333, 0.1667, 0.5216], ["Ga", 0.0, 0.5, 0.4804], ["Ga", 0.1667, 0.8333, 0.4804], ["Ga", 0.0, 0.0, 0.4804], ["Ga", 0.1667, 0.3333, 0.4804], ["Ga", 0.3333, 0.6667, 0.4804], ["Ga", 0.3333, 0.1667, 0.4804], ["Ga", 0.5, 0.5, 0.4804], ["Ga", 0.6667, 0.8333, 0.4804], ["Ga", 0.5, 0.0, 0.4804], ["Ga", 0.6667, 0.3333, 0.4804], ["Ga", 0.8333, 0.6667, 0.4804], ["Ga", 0.8333, 0.1667, 0.4804], ["N", 0.1667, 0.6667, 0.467], ["N", 0.3333, 1.0, 0.467], ["N", 0.1667, 0.1667, 0.467], ["N", 0.3333, 0.5, 0.467], ["N", 0.5, 0.8333, 0.467], ["N", 0.5, 0.3333, 0.467], ["N", 0.6667, 0.6667, 0.467], ["N", 0.8333, 1.0, 0.467], ["N", 0.6667, 0.1667, 0.467], ["N", 0.8333, 0.5, 0.467], ["N", 0.0, 0.8333, 0.467], ["N", 1.0, 0.3333, 0.467], ["Ga", 0.1667, 0.6667, 0.4259], ["Ga", 0.3333, 1.0, 0.4259], ["Ga", 0.1667, 0.1667, 0.4259], ["Ga", 0.3333, 0.5, 0.4259], ["Ga", 0.5, 0.8333, 0.4259], ["Ga", 0.5, 0.3333, 0.4259], ["Ga", 0.6667, 0.6667, 0.4259], ["Ga", 0.8333, 1.0, 0.4259], ["Ga", 0.6667, 0.1667, 0.4259], ["Ga", 0.8333, 0.5, 0.4259], ["Ga", 0.0, 0.8333, 0.4259], ["Ga", 1.0, 0.3333, 0.4259], ["N", 0.0, 0.5, 0.4124], ["N", 0.1667, 0.8333, 0.4124], ["N", 0.0, 0.0, 0.4124], ["N", 0.1667, 0.3333, 0.4124], ["N", 0.3333, 0.6667, 0.4124], ["N", 0.3333, 0.1667, 0.4124], ["N", 0.5, 0.5, 0.4124], ["N", 0.6667, 0.8333, 0.4124], ["N", 0.5, 0.0, 0.4124], ["N", 0.6667, 0.3333, 0.4124], ["N", 0.8333, 0.6667, 0.4124], ["N", 0.8333, 0.1667, 0.4124], ["Ga", 0.0, 0.5, 0.3713], ["Ga", 0.1667, 0.8333, 0.3713], ["Ga", 0.0, 0.0, 0.3713], ["Ga", 0.1667, 0.3333, 0.3713], ["Ga", 0.3333, 0.6667, 0.3713], ["Ga", 0.3333, 0.1667, 0.3713], ["Ga", 0.5, 0.5, 0.3713], ["Ga", 0.6667, 0.8333, 0.3713], ["Ga", 0.5, 0.0, 0.3713], ["Ga", 0.6667, 0.3333, 0.3713], ["Ga", 0.8333, 0.6667, 0.3713], ["Ga", 0.8333, 0.1667, 0.3713], ["N", 0.1667, 0.6667, 0.3578], ["N", 0.3333, 1.0, 0.3578], ["N", 0.1667, 0.1667, 0.3578], ["N", 0.3333, 0.5, 0.3578], ["N", 0.5, 0.8333, 0.3578], ["N", 0.5, 0.3333, 0.3578], ["N", 0.6667, 0.6667, 0.3578], ["N", 0.8333, 1.0, 0.3578], ["N", 0.6667, 0.1667, 0.3578], ["N", 0.8333, 0.5, 0.3578], ["N", 0.0, 0.8333, 0.3578], ["N", 1.0, 0.3333, 0.3578], ["H", 0.3333, 1.0, 0.3364], ["H", 0.1667, 0.1667, 0.3364], ["H", 0.3333, 0.5, 0.3364], ["H", 0.5, 0.8333, 0.3364], ["H", 0.6667, 0.6667, 0.3364], ["H", 0.6667, 0.1667, 0.3364], ["H", 0.8333, 0.5, 0.3364], ["H", 0.0, 0.8333, 0.3364], ["H", 1.0, 0.3333, 0.3364], ["Ga", 0.9986, 0.5038, 0.9997], ["Ga", 0.1646, 0.8288, 0.0018], ["Ga", 0.9959, 0.9959, 0.9976], ["Ga", 0.1565, 0.3277, 0.9989], ["Ga", 0.3344, 0.6659, 0.9992], ["Ga", 0.329, 0.1597, 0.0], ["Ga", 0.4907, 0.4932, 0.0079], ["Ga", 0.6723, 0.8265, 0.0002], ["Ga", 0.4959, 0.9919, 0.9983], ["Ga", 0.6667, 0.3365, 0.0001], ["Ga", 0.8223, 0.6811, 0.9983], ["Ga", 0.8288, 0.1678, 0.0024], ["N", 0.167, 0.6643, 0.0135], ["N", 0.3332, 0.9966, 0.0139], ["N", 0.1627, 0.1647, 0.0123], ["N", 0.3232, 0.4922, 0.0132], ["N", 0.5052, 0.8302, 0.0128], ["N", 0.4946, 0.3273, 0.0131], ["N", 0.6545, 0.6557, 0.0167], ["N", 0.8342, 0.002, 0.0128], ["N", 0.6599, 0.166, 0.0132], ["N", 0.8317, 0.5102, 0.0111], ["N", 0.9964, 0.8324, 0.0133], ["N", 0.997, 0.336, 0.0143], ["Ga", 0.1667, 0.6663, 0.0546], ["Ga", 0.3341, 0.9995, 0.0546], ["Ga", 0.1656, 0.1662, 0.0538], ["Ga", 0.33, 0.4992, 0.0552], ["Ga", 0.5011, 0.8333, 0.054], ["Ga", 0.4994, 0.3307, 0.0553], ["Ga", 0.6671, 0.6669, 0.0566], ["Ga", 0.8343, 0.0003, 0.0543], ["Ga", 0.665, 0.1658, 0.0544], ["Ga", 0.8337, 0.5024, 0.0536], ["Ga", 0.9994, 0.8336, 0.0543], ["Ga", 0.0001, 0.3341, 0.0548], ["N", 0.0, 0.5, 0.068], ["N", 0.1667, 0.8333, 0.068], ["N", 0.0, 0.0, 0.068], ["N", 0.1667, 0.3333, 0.068], ["N", 0.3333, 0.6667, 0.068], ["N", 0.3333, 0.1667, 0.068], ["N", 0.5, 0.5, 0.068], ["N", 0.6667, 0.8333, 0.068], ["N", 0.5, 0.0, 0.068], ["N", 0.6667, 0.3333, 0.068], ["N", 0.8333, 0.6667, 0.068], ["N", 0.8333, 0.1667, 0.068], ["Ga", 0.0, 0.5, 0.1091], ["Ga", 0.1667, 0.8333, 0.1091], ["Ga", 0.0, 0.0, 0.1091], ["Ga", 0.1667, 0.3333, 0.1091], ["Ga", 0.3333, 0.6667, 0.1091], ["Ga", 0.3333, 0.1667, 0.1091], ["Ga", 0.5, 0.5, 0.1091], ["Ga", 0.6667, 0.8333, 0.1091], ["Ga", 0.5, 0.0, 0.1091], ["Ga", 0.6667, 0.3333, 0.1091], ["Ga", 0.8333, 0.6667, 0.1091], ["Ga", 0.8333, 0.1667, 0.1091], ["N", 0.1667, 0.6667, 0.1226], ["N", 0.3333, 1.0, 0.1226], ["N", 0.1667, 0.1667, 0.1226], ["N", 0.3333, 0.5, 0.1226], ["N", 0.5, 0.8333, 0.1226], ["N", 0.5, 0.3333, 0.1226], ["N", 0.6667, 0.6667, 0.1226], ["N", 0.8333, 1.0, 0.1226], ["N", 0.6667, 0.1667, 0.1226], ["N", 0.8333, 0.5, 0.1226], ["N", 0.0, 0.8333, 0.1226], ["N", 1.0, 0.3333, 0.1226], ["Ga", 0.1667, 0.6667, 0.1637], ["Ga", 0.3333, 1.0, 0.1637], ["Ga", 0.1667, 0.1667, 0.1637], ["Ga", 0.3333, 0.5, 0.1637], ["Ga", 0.5, 0.8333, 0.1637], ["Ga", 0.5, 0.3333, 0.1637], ["Ga", 0.6667, 0.6667, 0.1637], ["Ga", 0.8333, 1.0, 0.1637], ["Ga", 0.6667, 0.1667, 0.1637], ["Ga", 0.8333, 0.5, 0.1637], ["Ga", 0.0, 0.8333, 0.1637], ["Ga", 1.0, 0.3333, 0.1637], ["N", 0.0, 0.5, 0.1772], ["N", 0.1667, 0.8333, 0.1772], ["N", 0.0, 0.0, 0.1772], ["N", 0.1667, 0.3333, 0.1772], ["N", 0.3333, 0.6667, 0.1772], ["N", 0.3333, 0.1667, 0.1772], ["N", 0.5, 0.5, 0.1772], ["N", 0.6667, 0.8333, 0.1772], ["N", 0.5, 0.0, 0.1772], ["N", 0.6667, 0.3333, 0.1772], ["N", 0.8333, 0.6667, 0.1772], ["N", 0.8333, 0.1667, 0.1772], ["Ga", 0.0, 0.5, 0.2183], ["Ga", 0.1667, 0.8333, 0.2183], ["Ga", 0.0, 0.0, 0.2183], ["Ga", 0.1667, 0.3333, 0.2183], ["Ga", 0.3333, 0.6667, 0.2183], ["Ga", 0.3333, 0.1667, 0.2183], ["Ga", 0.5, 0.5, 0.2183], ["Ga", 0.6667, 0.8333, 0.2183], ["Ga", 0.5, 0.0, 0.2183], ["Ga", 0.6667, 0.3333, 0.2183], ["Ga", 0.8333, 0.6667, 0.2183], ["Ga", 0.8333, 0.1667, 0.2183], ["N", 0.1667, 0.6667, 0.2317], ["N", 0.3333, 1.0, 0.2317], ["N", 0.1667, 0.1667, 0.2317], ["N", 0.3333, 0.5, 0.2317], ["N", 0.5, 0.8333, 0.2317], ["N", 0.5, 0.3333, 0.2317], ["N", 0.6667, 0.6667, 0.2317], ["N", 0.8333, 1.0, 0.2317], ["N", 0.6667, 0.1667, 0.2317], ["N", 0.8333, 0.5, 0.2317], ["N", 0.0, 0.8333, 0.2317], ["N", 1.0, 0.3333, 0.2317], ["H", 0.3333, 1.0, 0.2532], ["H", 0.1667, 0.1667, 0.2532], ["H", 0.3333, 0.5, 0.2532], ["H", 0.5, 0.8333, 0.2532], ["H", 0.6667, 0.6667, 0.2532], ["H", 0.6667, 0.1667, 0.2532], ["H", 0.8333, 0.5, 0.2532], ["H", 0.0, 0.8333, 0.2532], ["H", 1.0, 0.3333, 0.2532], ["Pr", 0.2025, 0.4393, 0.7853], ["O", 0.2096, 0.023, 0.8179], ["Si", 0.2864, 0.1762, 0.8034], ["Si", 0.5361, 0.9072, 0.7839], ["O", 0.6429, 0.4676, 0.7607], ["O", 0.7618, 0.372, 0.8158], ["Pr", 0.3799, 0.3668, 0.6755], ["Pr", 0.5344, 0.6778, 0.8437], ["Pr", 0.1448, 0.7289, 0.7195], ["O", 0.6941, 0.3629, 0.9088], ["O", 0.642, 0.1392, 0.8735], ["O", 0.6806, 0.585, 0.8281], ["O", 0.5987, 0.8486, 0.6986], ["O", 0.5895, 0.6555, 0.7367], ["O", 0.9171, 0.6317, 0.7328], ["O", 0.0375, 0.9938, 0.9586], ["Si", 0.2704, 0.9967, 0.8884], ["O", 0.9983, 0.0539, 0.8928], ["O", 0.3016, 0.6667, 0.6267], ["O", 0.332, 0.4862, 0.9128], ["O", 0.1536, 0.8026, 0.6263], ["O", 0.498, 0.0035, 0.629], ["O", 0.6675, 0.8489, 0.6305], ["O", 0.7411, 0.0076, 0.9151], ["O", 0.5226, 0.8509, 0.8699], ["O", 0.184, 0.2379, 0.8069], ["Si", 0.8402, 0.1088, 0.8024], ["O", 0.1265, 0.322, 0.8737], ["Pr", 0.3811, 0.734, 0.9213], ["O", 0.2288, 0.4366, 0.6938], ["O", 0.0187, 0.0127, 0.6262], ["Si", 0.6742, 0.5696, 0.649], ["O", 0.9586, 0.7462, 0.8282], ["Si", 0.1539, 0.4725, 0.8626], ["O", 0.083, 0.3119, 0.7427], ["Si", 0.4933, 0.5311, 0.9084], ["Pr", 0.9541, 0.5475, 0.9046], ["O", 0.5231, 0.5229, 0.6319], ["Pr", 0.7357, 0.4519, 0.7109], ["O", 0.16, 0.8777, 0.868], ["Si", 0.9043, 0.9404, 0.7594], ["O", 0.855, 0.0471, 0.8315], ["O", 0.4026, 0.9693, 0.8962], ["Pr", 0.8431, 0.1726, 0.7289], ["O", 0.4967, 0.9717, 0.9603], ["Pr", 0.2301, 0.8243, 0.8177], ["O", 0.58, 0.698, 0.9125], ["O", 0.0013, 0.4812, 0.9608], ["O", 0.4468, 0.2706, 0.8142], ["Pr", 0.4813, 0.8448, 0.6563], ["O", 0.3443, 0.6536, 0.9621], ["O", 0.4883, 0.7769, 0.8044], ["Pr", 0.0052, 0.3213, 0.6592], ["Pr", 0.6392, 0.134, 0.931], ["Pr", 0.8212, 0.855, 0.922], ["O", 0.8095, 0.9087, 0.7304], ["Pr", 0.5856, 0.3372, 0.8567], ["O", 0.8072, 0.7841, 0.8664], ["Si", 0.6755, 0.4455, 0.9354], ["O", 0.1132, 0.3104, 0.9595], ["O", 0.2614, 0.9663, 0.7259], ["O", 0.3101, 0.1305, 0.9613], ["O", 0.9842, 0.4167, 0.8507], ["O", 0.0338, 0.5478, 0.8013], ["Pr", 0.8688, 0.1566, 0.8781], ["Si", 0.1364, 0.4397, 0.7201], ["Si", 0.6343, 0.8129, 0.7287], ["O", 0.9298, 0.2799, 0.8027], ["O", 0.3083, 0.1323, 0.7706], ["Si", 0.8189, 0.6653, 0.8479], ["O", 0.6351, 0.4226, 0.6649], ["Si", 0.1624, 0.6731, 0.6392], ["O", 0.0601, 0.0014, 0.748], ["O", 0.1732, 0.5885, 0.8863], ["O", 0.3272, 0.1592, 0.8807], ["Si", 0.9229, 0.4113, 0.8186], ["O", 0.514, 0.4869, 0.877], ["O", 0.1506, 0.163, 0.6707], ["O", 0.8965, 0.0719, 0.7739], ["O", 0.5285, 0.4464, 0.9325], ["O", 0.4234, 0.9569, 0.781], ["O", 0.169, 0.3, 0.6264], ["O", 0.8107, 0.6012, 0.9353], ["O", 0.1333, 0.8357, 0.7722], ["Si", 0.1772, 0.9813, 0.9516], ["O", 0.268, 0.5402, 0.8376], ["Si", 0.9807, 0.3308, 0.9506], ["O", 0.8387, 0.2, 0.964], ["Pr", 0.5677, 0.2167, 0.7779], ["O", 0.588, 0.8866, 0.753], ["O", 0.1826, 0.9746, 0.9178], ["Si", 0.1595, 0.1509, 0.6373], ["O", 0.6576, 0.342, 0.9615], ["O", 0.8399, 0.8177, 0.7812], ["O", 0.3968, 0.4567, 0.7685], ["O", 0.8239, 0.5477, 0.8674], ["O", 0.9863, 0.4162, 0.7064], ["Pr", 0.8698, 0.6307, 0.7815], ["Pr", 0.8371, 0.9203, 0.6654], ["O", 0.4865, 0.4009, 0.7182], ["Si", 0.1964, 0.9832, 0.7545], ["O", 0.7073, 0.6788, 0.6745], ["Pr", 0.2025, 0.2411, 0.9125], ["O", 0.9474, 0.3258, 0.9172], ["O", 0.1651, 0.8389, 0.9631], ["O", 0.0287, 0.5218, 0.629], ["O", 0.8584, 0.12, 0.6854], ["O", 0.8514, 0.1829, 0.6284], ["O", 0.8059, 0.6369, 0.6278], ["O", 0.4292, 0.9974, 0.8402], ["O", 0.3083, 0.1682, 0.6279], ["O", 0.6947, 0.2566, 0.7373], ["Pr", 0.0265, 0.9821, 0.8464], ["O", 0.1958, 0.6974, 0.6723], ["Si", 0.5056, 0.9864, 0.8673], ["Si", 0.5199, 0.4925, 0.7471], ["O", 0.2129, 0.5798, 0.7396], ["O", 0.771, 0.7885, 0.9721], ["O", 0.6768, 0.0593, 0.795]]}, "structure_after_r2scan": {"lattice_angstrom": [[9.567, 5.524, 0.0], [-9.567, 5.524, 0.0], [0.0, 0.0, 47.589]], "sites_fractional": [["Ga", 0.0074, 0.5036, 0.5896], ["Ga", 0.1666, 0.8347, 0.5885], ["Ga", 0.001, 0.0003, 0.5875], ["Ga", 0.1705, 0.3337, 0.5881], ["Ga", 0.3349, 0.6715, 0.5882], ["Ga", 0.3366, 0.1679, 0.5901], ["Ga", 0.5056, 0.5077, 0.5943], ["Ga", 0.6661, 0.8385, 0.5916], ["Ga", 0.5012, 0.0044, 0.5926], ["Ga", 0.675, 0.3431, 0.5861], ["Ga", 0.8307, 0.6596, 0.5895], ["Ga", 0.8392, 0.1668, 0.5931], ["N", 0.1682, 0.6683, 0.5746], ["N", 0.3349, 0.0027, 0.5765], ["N", 0.1705, 0.1672, 0.5748], ["N", 0.3396, 0.5036, 0.5776], ["N", 0.5017, 0.8386, 0.5764], ["N", 0.5044, 0.3398, 0.5782], ["N", 0.667, 0.6702, 0.5775], ["N", 0.8339, 0.0009, 0.5764], ["N", 0.672, 0.1716, 0.5782], ["N", 0.8433, 0.5014, 0.5744], ["N", 0.9959, 0.8296, 0.5763], ["N", 0.0034, 0.3353, 0.5768], ["Ga", 0.1666, 0.6665, 0.5345], ["Ga", 0.3341, 0.0003, 0.5355], ["Ga", 0.1672, 0.1666, 0.5345], ["Ga", 0.3351, 0.5008, 0.5357], ["Ga", 0.5007, 0.8346, 0.5356], ["Ga", 0.4996, 0.3347, 0.5356], ["Ga", 0.6661, 0.6676, 0.5362], ["Ga", 0.8325, 0.9999, 0.5355], ["Ga", 0.6675, 0.1659, 0.536], ["Ga", 0.8358, 0.5009, 0.534], ["Ga", 0.9991, 0.8324, 0.5351], ["Ga", 0.9997, 0.3333, 0.5356], ["N", 0.0, 0.5, 0.5216], ["N", 0.1667, 0.8333, 0.5216], ["N", 0.0, 0.0, 0.5216], ["N", 0.1667, 0.3333, 0.5216], ["N", 0.3333, 0.6667, 0.5216], ["N", 0.3333, 0.1667, 0.5216], ["N", 0.5, 0.5, 0.5216], ["N", 0.6667, 0.8333, 0.5216], ["N", 0.5, 0.0, 0.5216], ["N", 0.6667, 0.3333, 0.5216], ["N", 0.8333, 0.6667, 0.5216], ["N", 0.8333, 0.1667, 0.5216], ["Ga", 0.0, 0.5, 0.4804], ["Ga", 0.1667, 0.8333, 0.4804], ["Ga", 0.0, 0.0, 0.4804], ["Ga", 0.1667, 0.3333, 0.4804], ["Ga", 0.3333, 0.6667, 0.4804], ["Ga", 0.3333, 0.1667, 0.4804], ["Ga", 0.5, 0.5, 0.4804], ["Ga", 0.6667, 0.8333, 0.4804], ["Ga", 0.5, 0.0, 0.4804], ["Ga", 0.6667, 0.3333, 0.4804], ["Ga", 0.8333, 0.6667, 0.4804], ["Ga", 0.8333, 0.1667, 0.4804], ["N", 0.1667, 0.6667, 0.467], ["N", 0.3333, 1.0, 0.467], ["N", 0.1667, 0.1667, 0.467], ["N", 0.3333, 0.5, 0.467], ["N", 0.5, 0.8333, 0.467], ["N", 0.5, 0.3333, 0.467], ["N", 0.6667, 0.6667, 0.467], ["N", 0.8333, 1.0, 0.467], ["N", 0.6667, 0.1667, 0.467], ["N", 0.8333, 0.5, 0.467], ["N", 0.0, 0.8333, 0.467], ["N", 1.0, 0.3333, 0.467], ["Ga", 0.1667, 0.6667, 0.4259], ["Ga", 0.3333, 1.0, 0.4259], ["Ga", 0.1667, 0.1667, 0.4259], ["Ga", 0.3333, 0.5, 0.4259], ["Ga", 0.5, 0.8333, 0.4259], ["Ga", 0.5, 0.3333, 0.4259], ["Ga", 0.6667, 0.6667, 0.4259], ["Ga", 0.8333, 1.0, 0.4259], ["Ga", 0.6667, 0.1667, 0.4259], ["Ga", 0.8333, 0.5, 0.4259], ["Ga", 0.0, 0.8333, 0.4259], ["Ga", 1.0, 0.3333, 0.4259], ["N", 0.0, 0.5, 0.4124], ["N", 0.1667, 0.8333, 0.4124], ["N", 0.0, 0.0, 0.4124], ["N", 0.1667, 0.3333, 0.4124], ["N", 0.3333, 0.6667, 0.4124], ["N", 0.3333, 0.1667, 0.4124], ["N", 0.5, 0.5, 0.4124], ["N", 0.6667, 0.8333, 0.4124], ["N", 0.5, 0.0, 0.4124], ["N", 0.6667, 0.3333, 0.4124], ["N", 0.8333, 0.6667, 0.4124], ["N", 0.8333, 0.1667, 0.4124], ["Ga", 0.0, 0.5, 0.3713], ["Ga", 0.1667, 0.8333, 0.3713], ["Ga", 0.0, 0.0, 0.3713], ["Ga", 0.1667, 0.3333, 0.3713], ["Ga", 0.3333, 0.6667, 0.3713], ["Ga", 0.3333, 0.1667, 0.3713], ["Ga", 0.5, 0.5, 0.3713], ["Ga", 0.6667, 0.8333, 0.3713], ["Ga", 0.5, 0.0, 0.3713], ["Ga", 0.6667, 0.3333, 0.3713], ["Ga", 0.8333, 0.6667, 0.3713], ["Ga", 0.8333, 0.1667, 0.3713], ["N", 0.1667, 0.6667, 0.3578], ["N", 0.3333, 1.0, 0.3578], ["N", 0.1667, 0.1667, 0.3578], ["N", 0.3333, 0.5, 0.3578], ["N", 0.5, 0.8333, 0.3578], ["N", 0.5, 0.3333, 0.3578], ["N", 0.6667, 0.6667, 0.3578], ["N", 0.8333, 1.0, 0.3578], ["N", 0.6667, 0.1667, 0.3578], ["N", 0.8333, 0.5, 0.3578], ["N", 0.0, 0.8333, 0.3578], ["N", 1.0, 0.3333, 0.3578], ["H", 0.3333, 1.0, 0.3364], ["H", 0.1667, 0.1667, 0.3364], ["H", 0.3333, 0.5, 0.3364], ["H", 0.5, 0.8333, 0.3364], ["H", 0.6667, 0.6667, 0.3364], ["H", 0.6667, 0.1667, 0.3364], ["H", 0.8333, 0.5, 0.3364], ["H", 0.0, 0.8333, 0.3364], ["H", 1.0, 0.3333, 0.3364], ["Ga", 0.0002, 0.5049, 0.0011], ["Ga", 0.1662, 0.8313, 0.0006], ["Ga", 0.984, 0.9857, 0.9948], ["Ga", 0.1592, 0.3266, 0.999], ["Ga", 0.3331, 0.6671, 0.9987], ["Ga", 0.3298, 0.1616, 0.0002], ["Ga", 0.4943, 0.4965, 0.0069], ["Ga", 0.677, 0.8337, 0.9997], ["Ga", 0.4995, 0.9927, 0.9967], ["Ga", 0.6656, 0.3334, 0.002], ["Ga", 0.8266, 0.6741, 0.9922], ["Ga", 0.8321, 0.1713, 0.0023], ["N", 0.168, 0.6679, 0.0138], ["N", 0.3362, 0.9976, 0.0131], ["N", 0.1598, 0.1604, 0.0117], ["N", 0.3258, 0.4942, 0.0128], ["N", 0.5059, 0.8308, 0.0123], ["N", 0.4944, 0.329, 0.0139], ["N", 0.663, 0.6592, 0.0136], ["N", 0.8362, 0.0075, 0.0138], ["N", 0.661, 0.1638, 0.0133], ["N", 0.8317, 0.505, 0.0121], ["N", 0.9947, 0.8283, 0.0114], ["N", 0.0013, 0.3376, 0.0144], ["Ga", 0.1669, 0.6672, 0.0545], ["Ga", 0.3344, 0.9992, 0.0541], ["Ga", 0.1644, 0.165, 0.0532], ["Ga", 0.3302, 0.4992, 0.0548], ["Ga", 0.5014, 0.8338, 0.0535], ["Ga", 0.4988, 0.3311, 0.0555], ["Ga", 0.669, 0.6674, 0.0548], ["Ga", 0.8352, 0.0014, 0.0544], ["Ga", 0.665, 0.165, 0.0544], ["Ga", 0.8338, 0.5028, 0.0535], ["Ga", 0.9982, 0.8326, 0.053], ["Ga", 0.0005, 0.3341, 0.0549], ["N", 0.0, 0.5, 0.068], ["N", 0.1667, 0.8333, 0.068], ["N", 0.0, 0.0, 0.068], ["N", 0.1667, 0.3333, 0.068], ["N", 0.3333, 0.6667, 0.068], ["N", 0.3333, 0.1667, 0.068], ["N", 0.5, 0.5, 0.068], ["N", 0.6667, 0.8333, 0.068], ["N", 0.5, 0.0, 0.068], ["N", 0.6667, 0.3333, 0.068], ["N", 0.8333, 0.6667, 0.068], ["N", 0.8333, 0.1667, 0.068], ["Ga", 0.0, 0.5, 0.1091], ["Ga", 0.1667, 0.8333, 0.1091], ["Ga", 0.0, 0.0, 0.1091], ["Ga", 0.1667, 0.3333, 0.1091], ["Ga", 0.3333, 0.6667, 0.1091], ["Ga", 0.3333, 0.1667, 0.1091], ["Ga", 0.5, 0.5, 0.1091], ["Ga", 0.6667, 0.8333, 0.1091], ["Ga", 0.5, 0.0, 0.1091], ["Ga", 0.6667, 0.3333, 0.1091], ["Ga", 0.8333, 0.6667, 0.1091], ["Ga", 0.8333, 0.1667, 0.1091], ["N", 0.1667, 0.6667, 0.1226], ["N", 0.3333, 1.0, 0.1226], ["N", 0.1667, 0.1667, 0.1226], ["N", 0.3333, 0.5, 0.1226], ["N", 0.5, 0.8333, 0.1226], ["N", 0.5, 0.3333, 0.1226], ["N", 0.6667, 0.6667, 0.1226], ["N", 0.8333, 1.0, 0.1226], ["N", 0.6667, 0.1667, 0.1226], ["N", 0.8333, 0.5, 0.1226], ["N", 0.0, 0.8333, 0.1226], ["N", 1.0, 0.3333, 0.1226], ["Ga", 0.1667, 0.6667, 0.1637], ["Ga", 0.3333, 1.0, 0.1637], ["Ga", 0.1667, 0.1667, 0.1637], ["Ga", 0.3333, 0.5, 0.1637], ["Ga", 0.5, 0.8333, 0.1637], ["Ga", 0.5, 0.3333, 0.1637], ["Ga", 0.6667, 0.6667, 0.1637], ["Ga", 0.8333, 1.0, 0.1637], ["Ga", 0.6667, 0.1667, 0.1637], ["Ga", 0.8333, 0.5, 0.1637], ["Ga", 0.0, 0.8333, 0.1637], ["Ga", 1.0, 0.3333, 0.1637], ["N", 0.0, 0.5, 0.1772], ["N", 0.1667, 0.8333, 0.1772], ["N", 0.0, 0.0, 0.1772], ["N", 0.1667, 0.3333, 0.1772], ["N", 0.3333, 0.6667, 0.1772], ["N", 0.3333, 0.1667, 0.1772], ["N", 0.5, 0.5, 0.1772], ["N", 0.6667, 0.8333, 0.1772], ["N", 0.5, 0.0, 0.1772], ["N", 0.6667, 0.3333, 0.1772], ["N", 0.8333, 0.6667, 0.1772], ["N", 0.8333, 0.1667, 0.1772], ["Ga", 0.0, 0.5, 0.2183], ["Ga", 0.1667, 0.8333, 0.2183], ["Ga", 0.0, 0.0, 0.2183], ["Ga", 0.1667, 0.3333, 0.2183], ["Ga", 0.3333, 0.6667, 0.2183], ["Ga", 0.3333, 0.1667, 0.2183], ["Ga", 0.5, 0.5, 0.2183], ["Ga", 0.6667, 0.8333, 0.2183], ["Ga", 0.5, 0.0, 0.2183], ["Ga", 0.6667, 0.3333, 0.2183], ["Ga", 0.8333, 0.6667, 0.2183], ["Ga", 0.8333, 0.1667, 0.2183], ["N", 0.1667, 0.6667, 0.2317], ["N", 0.3333, 1.0, 0.2317], ["N", 0.1667, 0.1667, 0.2317], ["N", 0.3333, 0.5, 0.2317], ["N", 0.5, 0.8333, 0.2317], ["N", 0.5, 0.3333, 0.2317], ["N", 0.6667, 0.6667, 0.2317], ["N", 0.8333, 1.0, 0.2317], ["N", 0.6667, 0.1667, 0.2317], ["N", 0.8333, 0.5, 0.2317], ["N", 0.0, 0.8333, 0.2317], ["N", 1.0, 0.3333, 0.2317], ["H", 0.3333, 1.0, 0.2532], ["H", 0.1667, 0.1667, 0.2532], ["H", 0.3333, 0.5, 0.2532], ["H", 0.5, 0.8333, 0.2532], ["H", 0.6667, 0.6667, 0.2532], ["H", 0.6667, 0.1667, 0.2532], ["H", 0.8333, 0.5, 0.2532], ["H", 0.0, 0.8333, 0.2532], ["H", 1.0, 0.3333, 0.2532], ["Pr", 0.2271, 0.4776, 0.7848], ["O", 0.2349, 0.0638, 0.8181], ["Si", 0.3184, 0.2179, 0.8041], ["Si", 0.5679, 0.941, 0.7834], ["O", 0.6696, 0.5009, 0.7634], ["O", 0.7948, 0.4117, 0.8177], ["Pr", 0.3887, 0.368, 0.6794], ["Pr", 0.5554, 0.7056, 0.8431], ["Pr", 0.1604, 0.7607, 0.7194], ["O", 0.7268, 0.4042, 0.914], ["O", 0.6761, 0.1786, 0.8752], ["O", 0.7132, 0.6159, 0.8328], ["O", 0.6305, 0.8681, 0.6971], ["O", 0.6338, 0.6908, 0.7359], ["O", 0.9393, 0.6606, 0.7353], ["O", 0.0524, 0.0091, 0.9562], ["Si", 0.3101, 0.0335, 0.889], ["O", 0.0349, 0.0945, 0.892], ["O", 0.308, 0.6801, 0.6267], ["O", 0.3616, 0.5223, 0.9141], ["O", 0.1423, 0.7994, 0.6259], ["O", 0.4952, 0.0089, 0.6301], ["O", 0.653, 0.8504, 0.6298], ["O", 0.7737, 0.0501, 0.9136], ["O", 0.564, 0.8877, 0.8692], ["O", 0.2213, 0.2865, 0.806], ["Si", 0.8749, 0.1474, 0.8027], ["O", 0.1604, 0.3656, 0.8762], ["Pr", 0.4088, 0.7665, 0.9227], ["O", 0.2468, 0.4587, 0.6925], ["O", 0.0294, 0.0183, 0.6264], ["Si", 0.679, 0.5668, 0.6486], ["O", 0.9876, 0.7743, 0.8311], ["Si", 0.1822, 0.5147, 0.8655], ["O", 0.1155, 0.3533, 0.7432], ["Si", 0.5235, 0.5672, 0.9114], ["Pr", 0.9792, 0.5739, 0.9128], ["O", 0.5206, 0.5227, 0.6343], ["Pr", 0.7497, 0.4764, 0.7154], ["O", 0.2072, 0.9287, 0.8659], ["Si", 0.9392, 0.9784, 0.7605], ["O", 0.8909, 0.0886, 0.8321], ["O", 0.4378, 0.9972, 0.8962], ["Pr", 0.8741, 0.2092, 0.7314], ["O", 0.5143, 0.9794, 0.9585], ["Pr", 0.2634, 0.8685, 0.8184], ["O", 0.6088, 0.7328, 0.9175], ["O", 0.0068, 0.4886, 0.9622], ["O", 0.4765, 0.3077, 0.8167], ["Pr", 0.478, 0.8471, 0.6581], ["O", 0.328, 0.6623, 0.9617], ["O", 0.5245, 0.8137, 0.8044], ["Pr", 0.0241, 0.3358, 0.6609], ["Pr", 0.6591, 0.1595, 0.9299], ["Pr", 0.85, 0.9036, 0.921], ["O", 0.8417, 0.9496, 0.732], ["Pr", 0.6178, 0.3766, 0.8588], ["O", 0.8473, 0.8173, 0.871], ["Si", 0.6841, 0.4575, 0.9421], ["O", 0.1245, 0.3203, 0.959], ["O", 0.2898, 0.9982, 0.7265], ["O", 0.3228, 0.143, 0.9613], ["O", 0.0163, 0.4504, 0.8514], ["O", 0.0673, 0.5864, 0.8024], ["Pr", 0.9082, 0.2017, 0.8773], ["Si", 0.1622, 0.4744, 0.7191], ["Si", 0.6685, 0.8468, 0.7285], ["O", 0.9601, 0.3187, 0.8027], ["O", 0.3456, 0.1697, 0.7717], ["Si", 0.8531, 0.6949, 0.8524], ["O", 0.6341, 0.438, 0.6709], ["Si", 0.1665, 0.6803, 0.6394], ["O", 0.0952, 0.0385, 0.7494], ["O", 0.1913, 0.6231, 0.8902], ["O", 0.379, 0.2017, 0.8856], ["Si", 0.9559, 0.4493, 0.8195], ["O", 0.5503, 0.5264, 0.8803], ["O", 0.1532, 0.1736, 0.671], ["O", 0.9363, 0.1136, 0.7747], ["O", 0.5482, 0.475, 0.9361], ["O", 0.4566, 0.9934, 0.7818], ["O", 0.1747, 0.3071, 0.6266], ["O", 0.8175, 0.6052, 0.9529], ["O", 0.1655, 0.8709, 0.7733], ["Si", 0.1919, 0.9962, 0.9503], ["O", 0.3004, 0.5888, 0.8413], ["Si", 0.9917, 0.3414, 0.9511], ["O", 0.8485, 0.2096, 0.9639], ["Pr", 0.5997, 0.2479, 0.7821], ["O", 0.611, 0.9149, 0.7519], ["O", 0.2078, 0.9919, 0.9167], ["Si", 0.1671, 0.1597, 0.6378], ["O", 0.6427, 0.3286, 0.9636], ["O", 0.8754, 0.8583, 0.783], ["O", 0.4396, 0.5227, 0.7726], ["O", 0.8606, 0.5815, 0.8728], ["O", 0.0094, 0.4445, 0.706], ["Pr", 0.898, 0.666, 0.7839], ["Pr", 0.84, 0.9562, 0.6614], ["O", 0.4999, 0.4311, 0.7224], ["Si", 0.2311, 0.0191, 0.7556], ["O", 0.7643, 0.7126, 0.665], ["Pr", 0.2373, 0.2773, 0.9128], ["O", 0.9631, 0.3508, 0.9179], ["O", 0.1711, 0.8488, 0.9616], ["O", 0.0371, 0.5236, 0.6297], ["O", 0.8758, 0.151, 0.6876], ["O", 0.8661, 0.1638, 0.6303], ["O", 0.7658, 0.5527, 0.6221], ["O", 0.4727, 0.0396, 0.8399], ["O", 0.3152, 0.1751, 0.6287], ["O", 0.7226, 0.288, 0.7406], ["Pr", 0.0492, 0.0065, 0.8468], ["O", 0.2081, 0.7145, 0.6721], ["Si", 0.5445, 0.0224, 0.8672], ["Si", 0.5498, 0.533, 0.7502], ["O", 0.2425, 0.6197, 0.7368], ["O", 0.7958, 0.8339, 0.9715], ["O", 0.7117, 0.0938, 0.7941]]}, "definitions": "The barrier for holes is the channel's valence edge less the insulator's, and that for electrons is the insulator's conduction edge less the channel's. By our own rule, the glass's valence edge passes over one filled level for every 20 anions, which in oxides usually puts it 0.2 to 0.7 eV under the highest, and with nitrogen can put it further. Its conduction edge passes over up to as many empty levels that are spread over fewer than ten atoms.", "run_times": ["r²SCAN and HSE06 on the channel's crystal in our DFT code (4 atoms): 11 s on 16 vCPUs (Intel Xeon).", "melt, quench and vibrations of the glass with PET-MAD, 6 runs (99 atoms): 2,233 to 3,428 s each on 4 vCPUs (AMD EPYC).", "r²SCAN relaxation of the glass in our DFT code, 6 runs (99 atoms): 174 to 683 s each on 16 vCPUs (AMD EPYC, Intel Xeon).", "levels of the glass in our DFT code, once with HSE06 and twice with dielectric-dependent PBE0, 6 runs (99 atoms): 172 to 386 s each on 16 vCPUs (AMD EPYC, Intel Xeon).", "melt and quench of the insulator on the channel with PET-MAD, 10 runs (287 atoms): 838 to 1,955 s each on 16 vCPUs (AMD EPYC, Intel Xeon).", "r²SCAN relaxation of the stack in our DFT code, 10 runs (377 atoms): 480 to 1,326 s each on 16 vCPUs (AMD EPYC, Intel Xeon)."]}